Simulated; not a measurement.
{"formula": "Fe4Rh3Pd", "space_group": "P4/mmm", "property": "plasma frequency and Fermi velocity", "method": {"name": "r²SCAN", "program": "The DFT code and BoltzTraP2 26.3.1", "known_error": "In our tests on 28 metals, its plasma frequencies missed the measured ones by 13% in the median and were mostly too high, most of all in the magnets Fe and FeSn, at 1.7 and 2.6 times the measured."}, "notes": ["BoltzTraP2 interpolated the bands from 432 irreducible k-points. The sums over the Fermi surface are at 300 K, without spin–orbit coupling. The plasma frequency is Drude's, unscreened. All electrons are taken to have one mean free path λ, which isn't calculated. Correlations that make electrons heavier are left out.", "These are the figures of the magnetic order that is given, and can change much with that order.", "The remaining notes are on the crystal's structure and ground state.", "r²SCAN puts the magnetic metals Cr, Fe and Co too low in energy beside many of their compounds, so one that has been made can seem unstable, most of all where that element is among its competing phases.", "r²SCAN can give a metal moments that are too large, or that the real one lacks, and can choose the wrong order."], "caution": "The crystal's structure or ground state is in some doubt; see the notes after the results.", "values": {"plasma_frequency_eV": 5.1, "rms_fermi_velocity_1e5_m_per_s": 4.45, "resistivity_times_mean_free_path_1e-16_ohm_m2": 12.6, "lowest_plasma_frequency_eV": 5.0, "highest_plasma_frequency_eV": 5.28, "resistivity_times_mean_free_path_along_best_axis_1e-16_ohm_m2": 10.7, "resistivity_times_mean_free_path_along_worst_axis_1e-16_ohm_m2": 13.8, "spin_polarisation_of_current_percent": 63}, "structure": {"cell": {"a": 4.279, "c": 5.913}, "sites": [["Fe", "4i", 0, 0.5, 0.2479], ["Rh", "1a", 0, 0, 0], ["Rh", "1b", 0, 0, 0.5], ["Rh", "1c", 0.5, 0.5, 0], ["Pd", "1d", 0.5, 0.5, 0.5]], "relaxed_in": "r²SCAN", "starting_structure": "a calculated one from the Alexandria database"}, "ground_state": {"method": "r²SCAN", "program": "dft", "energy_above_hull_meV_per_atom": 45, "magnetic_order": "ferromagnetic"}, "notes_on_the_results": {"notes": ["The plasma frequency is 5.00 eV in the ab plane and 5.28 along c, with a root mean square of 5.10.", "The resistivity times λ is 13.8 × 10⁻¹⁶ Ω m² in the ab plane and 10.7 along c, with a harmonic mean of 12.6.", "The mean plasma frequency is 4.60 eV for the majority spin and 2.20 eV for the minority spin, which add in squares. In these sums the two spins have 0.08 and 0.60 states per eV and atom, with root-mean-square velocities of 11.7 and 2.05 × 10⁵ m/s. With one relaxation time, the current's spin polarisation is 63%, in favour of the majority spin.", "The remaining notes are on the crystal's structure and ground state.", "The crystal's relaxation began in space group Pmma with 16 atoms in the primitive cell, and ended within 0.03 Å of the higher symmetry of space group P4/mmm.", "The ground state leaves out spin–orbit coupling, which is strong on Rh, and can change or remove the moments, and with them the order and any gap."]}, "run_times": {"this_property": ["r²SCAN single point with band energies, 5 runs (8 atoms, 768 k-points, spin-polarised): from 12 s (bands at 75 k-points) to 31 s (bands at 320 k-points) on 16 vCPUs (Intel Xeon), summing to 1.9 min.", "BoltzTraP2, band interpolation and Boltzmann transport, 3 runs (8 atoms, 17 bands): from 32 s (75 irreducible k-points) to 36 s (432 irreducible k-points) on 4 vCPUs (Intel Xeon), summing to 1.7 min.", "Together these used 37 vCPU-minutes."]}}